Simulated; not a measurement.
{"formula": "Y12Fe6Al", "space_group": "Im-3", "property": "electric field gradients and quadrupole couplings", "method": {"name": "r²SCAN", "program": "dft", "known_error": "In our tests on 74 crystals, none a known magnet or with a U, 83 quadrupole couplings lay typically 10% from the measured ones, but small ones can be far off, and in four salts with nearly degenerate d orbitals Fe's Mössbauer splittings were mostly 1.6 to 3 times too large."}, "notes": ["The gradients are for atoms at rest. Vzz is the tensor's principal value of largest size.", "The gradients are those of the magnetic state, whose order, uneven filling of the orbitals or slight distortion can give a site a gradient or an asymmetry that the structure's symmetry forbids. Where it makes a site's atoms differ, the largest is given.", "The remaining notes are on the crystal's structure and ground state.", "r²SCAN puts the magnetic metals Cr, Fe and Co too low in energy beside many of their compounds, so one that has been made can seem unstable, most of all where that element is among its competing phases.", "r²SCAN can give a metal moments that are too large, or that the real one lacks, and can choose the wrong order."], "caution": "Some of these results are doubtful; see the notes after them.", "structure": {"cell": {"a": 9.808}, "sites": [["Y", "24g", 0, 0.1925, 0.2948], ["Fe", "12e", 0.1118, 0, 0.5], ["Al", "2a", 0, 0, 0]], "relaxed_in": "r²SCAN", "starting_structure": "a calculated one from the Alexandria database"}, "values": {"sites": {"Y": {"Vzz_1e21_V_per_m2": -5.88, "asymmetry": 0.02}, "Fe": {"Vzz_1e21_V_per_m2": -5.36, "asymmetry": 0.38, "Vzz_axis": "along ⟨100⟩"}, "Al": {"Vzz_1e21_V_per_m2": 0.0}}}, "ground_state": {"method": "r²SCAN", "program": "dft", "energy_above_hull_meV_per_atom": 85, "magnetic_order": "ferromagnetic"}, "notes_on_the_results": {"notes": ["By Löwdin's projections, Fe's d orbitals hold 6.83 electrons, and dxy + dx²−y² − (dxz + dyz)/2 − dz² is −0.01, with z along the axis of Vzz. These counts move charge from anions to cations, so they compare only between sites with like neighbours, and to about 0.03 electron. A positive imbalance makes Vzz more positive, but uneven p orbitals, which aren't counted, often outweigh it.", "At Y, a coarser mesh of k-points may change the gradient by up to a quarter, or by 0.04 × 10²¹ V/m² where it is small."]}, "run_times": {"this_property": ["r²SCAN single point with electric field gradients, 2 runs (19 atoms, spin-polarised): 29 s (6×6×6 k-mesh) and 67 s (8×8×8 k-mesh) on 16 vCPUs (Intel Xeon).", "r²SCAN single point (19 atoms, 6×6×6 k-mesh, spin-polarised): 37 s on 16 vCPUs (Intel Xeon).", "Together these used 35 vCPU-minutes."]}}